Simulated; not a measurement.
{"formula": "Rb2AgLuF6", "space_group": "I4/m", "property": "band gap under pressure", "method": {"name": "r²SCAN, from cells of slightly less and more volume with the shape and atoms relaxed, at 0 K", "program": "dft", "known_error": "In our tests of r²SCAN on nine mostly stiff crystals without moments, the gap's dE/d ln V was on average 1.0 eV from the measured one and its dE/dP 7 meV per GPa, though a soft crystal's error per GPa can be many times that."}, "notes": ["The remaining notes are on the crystal's structure and ground state.", "r²SCAN puts Cu's and Ag's filled d levels too high, so such a compound's gap is typically 1 to 2 eV too narrow, and can close."], "caution": "Some of these results are doubtful; see the notes after them.", "values": {"gap_slope_with_pressure_meV_per_GPa": -24.4, "gap_slope_with_log_volume_eV": 1.08, "least_direct_gap_slope_with_log_volume_eV": 0.82, "hydrostatic_bulk_modulus_GPa": 44.3}, "structure": {"cell": {"a": 6.278, "c": 9.173}, "sites": [["Rb", "4d", 0, 0.5, 0.25], ["Ag", "2a", 0, 0, 0], ["Lu", "2b", 0, 0, 0.5], ["F", "4e", 0, 0, 0.2682], ["F", "8h", 0.2121, 0.3226, 0]], "relaxed_in": "r²SCAN", "starting_structure": "a calculated one, made by putting other elements into a structure from the Materials Project or the Crystallography Open Database and relaxing it with the learned potential PET-OMat"}, "ground_state": {"method": "r²SCAN", "program": "dft", "energy_above_hull_meV_per_atom": 24, "band_gap_eV": 3.46, "magnetic_order": "none"}, "notes_on_the_results": {"notes": ["With 2% less and more volume (steps of 0.02 in ln V), and the shape and atoms relaxed, the pressure changes by +0.93 and −0.84 GPa, which is a bulk modulus of 44.3 GPa. Each 1% of volume changes a by 0.42% and c by 0.15%.", "The r²SCAN gap changes by −22 meV when squeezed and by +21 meV when stretched, so dE/d ln V is 1.08 eV and dE/dP is −24.4 meV per GPa.", "The least direct gap changes by −17 meV when squeezed and by +16 meV when stretched, so its dE/d ln V is 0.82 eV and its dE/dP is −18.6 meV per GPa.", "A slope of under 1 eV in the volume is within the method's error, so even its sign is unsure."]}, "run_times": {"this_property": ["r²SCAN relaxation in a fixed cell, 5 runs (10 atoms, 6×6×6 k-mesh): from 10 s (3 steps) to 17 s (2 steps) on 16 vCPUs (Intel Xeon), summing to 64 s.", "r²SCAN single point with band energies, 3 runs (10 atoms, 4×4×4 k-mesh, bands at 44 k-points): 14 to 16 s each on 4 vCPUs (Intel Xeon), summing to 46 s.", "Together these used 20 vCPU-minutes."]}}